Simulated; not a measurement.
{"formula": "IrPd3Al4", "space_group": "P4/mmm", "property": "optical response and colour of a metal", "method": {"name": "r²SCAN", "program": "dft", "known_error": "In our tests on 21 metals, its reflectance near 633 nm missed the measured one by 4 percentage points in the median, but by 19 to 28 in copper, TiN and AuAl₂, and in an earlier test by 38 in VN."}, "notes": ["The spectrum is that of independent particles, without local fields or spin–orbit coupling. The free electrons' damping isn't calculated, but taken as 0.1 eV. The transitions between bands are smeared by 0.1 eV, and their lifetimes, which would smooth peaks and dips, are left out.", "A reflectance is a flat surface's at normal incidence, and the colour is that of its mirror reflection in daylight. They and ε are means over polarisations. The film is free-standing and has that mean ε, and the sunlight is AM1.5G. The sphere is far smaller than the wavelength, and a value for a range is a mean over photon energy. The dip is the lowest clear local minimum from 390 to 750 nm, and its place is only rough.", "The lowest plasmon is taken as the first energy at which ε₁ rises through zero with an ε₂ under 2, or under 5 if that zero is sharp. The strongest peak of energy loss can lie far higher. Over 8 eV ε₁ often grazes zero, so the plasmon can be many eV wide, and another zero could have counted. Its energy hasn't been tested against measurement."], "structure": {"cell": {"a": 2.977, "c": 12.639}, "sites": [["Ir", "1a", 0, 0, 0], ["Pd", "1b", 0, 0, 0.5], ["Pd", "2g", 0, 0, 0.2484], ["Al", "2h", 0.5, 0.5, 0.1219], ["Al", "2h", 0.5, 0.5, 0.3749]], "relaxed_in": "r²SCAN", "starting_structure": "a calculated one from the Alexandria database"}, "values": {"unscreened_plasma_energy_of_free_electrons_eV": 6.45, "least_unscreened_plasma_energy_over_polarisations_eV": 6.34, "polarisation_of_plasmon_and_onset": "none, as they are those of the mean ε", "lowest_plasmon_eV": 19.25, "interband_onset_eV": null, "reflectance_percent": {"450 nm": 31, "550 nm": 44, "633 nm": 58, "650 nm": 61}, "permittivity_at_633_nm": {"ε1": -5.7, "ε2": 6.5}, "dip_in_reflectance": {"wavelength_nm": 480, "reflectance_percent": 28}, "interband_ε2": {"0.5 eV": 56, "0.75 eV": 26, "1 eV": 15, "1.25 eV": 12, "1.5 eV": 8.2, "2 eV": 5.9, "3 eV": 8.0, "5 eV": 6.2}, "plasmonic_quality_−ε1/ε2_at_633_nm": 0.88, "colour_CIELAB": {"L*": 73, "a*": 8, "b*": 18, "C*": 20}, "sunlight_absorbed_by_an_opaque_piece_percent": 35, "daylight_through_a_10_nm_film_percent": 54, "width_of_hyperbolic_range_eV": 0.0, "absorption_of_a_small_sphere_in_water_um2_per_um3": {"400 to 700 nm": 28, "700 to 1350 nm": 5.1}, "mean_interband_ε2_from_800_to_2500_nm": 20}, "ground_state": {"method": "r²SCAN", "program": "dft", "energy_above_hull_meV_per_atom": 33, "magnetic_order": "none"}, "notes_on_the_results": {"notes": ["The free electrons' plasma energy is 6.45 eV (6.3 across c and 6.7 along c). The mean ε₁ first rises through zero at 2.44 eV, but with an ε₂ of 5.4 that is too damped to count as a plasmon. The lowest zero that is sharp, or has little loss, is the plasmon at 19.25 eV. By axis, the lowest plasmons are: none under 8 eV (a zero at 2.31 eV is too damped) across c and 2.56 eV along c.", "Up to 8 eV, the mean ε₂ of the transitions between bands has a local peak of 10 at 3.7 eV. It is already over 1 at 0.3 eV, the lowest energy that is looked at, so no onset is given. A clear window, in which it stays under 1 just above the plasmon, is looked for only where the plasmon lies under 5 eV.", "At 633 nm, by axis, ε is −3.8 + 6.3i across c and −9.5 + 6.8i along c. Depending on the polarisation, it reflects 52% across c and 72% along c, a contrast of 20 points.", "Between 0.5 and 5 eV, a small sphere of it in water absorbs with its most prominent peak at 2.38 eV, where its cross-section for each volume is 37 μm² per μm³ and ε is −3.4 + 4.7i for the polarisation that absorbs most. By 5 eV that cross-section has risen further, to 54. The sphere's plasmon needs ε₁ near −3.5 and a small ε₂.", "From 3.79 eV to 4.12 eV, ε₁ is negative for one polarisation and positive for another, and that is the widest of several such stretches. But to count as hyperbolic it has to be larger in size than ε₂ in both, and no such range is 0.05 eV wide. Within that stretch it comes nearest at 3.95 eV, where ε is 1.1 + 11i across c and −0.97 + 9.5i along c."]}, "run_times": {"this_property": ["r²SCAN single point with independent-particle optics (8 atoms, 512 k-points, 128-point k-mesh for the optics, 99 bands, k·p interpolation between the k-points): 60 s on 4 vCPUs (AMD EPYC)."]}}